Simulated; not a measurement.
{"formula": "MnCoZn4", "space_group": "C2/m", "property": "magnetic ground state among collinear orders", "method": {"name": "r²SCAN", "program": "dft", "known_error": "On metals of V to Ni other than oxides and halides in our tests, it told rightly whether a magnet has a net moment or is an antiferromagnet in 82 of 96, made strong magnets' net moments 14% too large on average, and gave moments to 13 of 22 that have no magnetic order. Its competing phases and elements may have used any of our builds. Put on one zero, their energies agreed within 0.13 meV per atom in nine of ten, but about one magnetic run in fifty ended in another state."}, "notes": ["The moments are spins alone, and a site's is that within a sphere whose radius is about 0.4 of its atom's shortest bond.", "r²SCAN puts the magnetic metals Cr, Fe and Co too low in energy beside many of their compounds, so one that has been made can seem unstable, most of all where that element is among its competing phases.", "Plain r²SCAN's moments in the antiferromagnetic metals that we tested were about right where the measured ones are large, but 1 to 2 μB too high where those are about 2 μB or less. Plain r²SCAN also gives moments, small or large, to many metals that have no magnetic order."], "caution": "Some of these results are doubtful; see the notes after them.", "structure": {"cell": {"a": 8.955, "b": 4.192, "c": 5.246, "beta": 125.93}, "sites": [["Mn", "2a", 0, 0, 0], ["Co", "2c", 0, 0, 0.5], ["Zn", "4i", 0.3305, 0, 0.0609], ["Zn", "4i", 0.3361, 0, 0.5626]], "relaxed_in": "r²SCAN", "starting_structure": "a calculated one from the Alexandria database"}, "values": {"magnetic_order": "antiferromagnetic", "kind_of_order_is_decided_in_this_method": true, "net_moment_μB_per_formula_unit": 0.0, "site_moments_μB": {"Mn": [3.75, -3.75], "Co": [1.68, -1.68]}, "list_of_orders": [{"order": "spins opposed in none of the Co–Mn pairs at 2.63 Å, all at 4.17 Å and none of the Mn–Mn pairs at 7.20 Å", "energy_meV_per_magnetic_atom": -29}, {"order": "the ground state's order (spins opposed in none of the Co–Mn pairs at 2.63 Å, half at 4.17 Å and all of the Mn–Mn pairs at 7.20 Å)", "energy_meV_per_magnetic_atom": -29}, {"order": "spins opposed in none of the Co–Mn pairs at 2.63 Å, half at 4.17 Å and none of the Mn–Mn pairs at 7.20 Å", "energy_meV_per_magnetic_atom": -25}, {"order": "parallel spins", "energy_meV_per_magnetic_atom": 0}]}, "ground_state": {"method": "r²SCAN", "program": "dft", "energy_above_hull_meV_per_atom": 51}, "notes_on_the_results": {"notes": ["By their coarse meshes of k-points, the list's energies can be several meV off.", "Spins are parallel out to 2.62 Å, and opposed in half of the Co–Mn pairs at 4.19 Å and in all of the Co–Co pairs at 4.19 Å. The spins form alternating (110) layers, 3.6 Å apart.", "This is the lowest state found from 11 collinear starts. The list's distances and energies, per Mn or Co atom, are from rougher runs with fewer k-points, on the structure relaxed from parallel spins. With the two compared states relaxed and with the full k-points, this state lies 28 meV per Mn or Co atom below parallel spins. The order that is lowest in the list has no final run to set against this one, so the pattern of the opposed spins is in doubt. The list leaves out further states, from −22 up.", "In its magnetic order, a distortion strains the crystal by up to 0.7%, which is averaged out in the structure that is given."]}}